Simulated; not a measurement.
{"formula": "Ni2HfAl", "space_group": "Fm-3m", "property": "relaxed structure and ground state", "method": {"name": "vdW-DF2", "program": "VASP 6.6.1", "in_general": "The crystal is relaxed with density functional theory in VASP, a plane-wave PAW code, using vdW-DF2, a nonlocal van der Waals functional, with spin. DFT starts from a learned potential's guess (PET-MAD or PET-OMat) where that lies near the starting structure, and from the starting structure too where the guess goes far. A few collinear magnetic orders are tried wherever a moment survives, and the relaxation keeps the starting symmetry unless such an order lowers it. All this is at 0 K, for perfectly ordered crystals, without zero-point energy, spin–orbit coupling or a Hubbard U. VASP gives the energies, forces and stresses, and our own optimiser moves the atoms and the cell, with the stress corrected for the finite cutoff."}, "structure": {"cell": {"a": 6.202}, "sites": [["Ni", "8c", 0.25, 0.25, 0.25], ["Hf", "4a", 0, 0, 0], ["Al", "4b", 0.5, 0.5, 0.5]], "relaxed_in": "vdW-DF2", "starting_structure": "a calculated one from the Materials Project", "before_relaxation": {"space_group": "Fm-3m", "cell": {"a": 6.03}, "sites": [["Ni", "8c", 0.25, 0.25, 0.25], ["Hf", "4a", 0, 0, 0], ["Al", "4b", 0.5, 0.5, 0.5]]}}, "values": {"volume_Å3_per_atom": 14.91, "density_g_per_cm3": 8.99, "formation_energy_eV_per_atom": -0.628, "band_gap_eV": 0.0, "magnetic_order": "none"}, "notes_on_the_results": {"notes": ["Relaxed Ni₂HfAl: space group Fm-3m, 4 atoms in the primitive cell, 14.91 Å³ per atom, 8.99 g/cm³", "Neighbours: Ni has 4 Al at 2.69 Å, 4 Hf at 2.69 Å and 6 Ni at 3.10 Å. Hf has 8 Ni at 2.69 Å and 6 Al at 3.10 Å. Al has 8 Ni at 2.69 Å and 6 Hf at 3.10 Å.", "Formation energy: −0.628 eV per atom, from ferromagnetic fcc Ni (space group Fm-3m), hcp Hf (space group P6_3/mmc) and fcc Al (space group Fm-3m).", "Magnetism: no moments. No lower state came from starting with parallel or opposed spins.", "Band gap (vdW-DF2): none, so it is a metal. The density of states at the Fermi level, averaged over about 0.1 eV, is 0.74 per eV per atom."]}, "run_times": {"this_calculation": ["VASP, vdW-DF2 single point, 12 runs (light settings): from 17 s (4 atoms, 7×7×7 k-mesh) to 2.2 min (8 atoms, 256 k-points, spin-polarised) on 16 vCPUs, summing to 13 min.", "The learned potential PET-OMat, finite-difference Hessian to precondition DFT's relaxation, 2 runs (4 atoms): 19 to 20 s each on 4 vCPUs (Intel Xeon).", "VASP, vdW-DF2 relaxation, 2 runs (4 atoms, 3 steps): 57 s (7×7×7 k-mesh) and 2.0 min (12×12×12 k-mesh) on 16 vCPUs (Intel Xeon).", "VASP, vdW-DF2 single point with band energies (4 atoms, 9×9×9 k-mesh, bands at 72 k-points): 49 s on 16 vCPUs (Intel Xeon).", "Together these used 4.4 vCPU-hours."]}}